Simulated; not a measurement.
{"formula": "Tl2GeIBr3", "space_group": "I4mm", "property": "relaxed structure and formation energy", "method": {"name": "r²SCAN+rVV10", "program": "our DFT code"}, "notes": ["A learned potential took the relaxation's first steps, and DFT finished it. No distortion of lower symmetry was looked for, except any that an order of spins or orbitals brings, so the crystal may be unstable against one.", "The values with spin–orbit coupling rest on a further run, with no atom moved. All the others leave it out. In our tests on six compounds, our DFT code and VASP differed by 0.01 eV per atom on average in the coupling's effect on the formation energy.", "The hull is built from a list of measured and predicted phases of these elements, in the same method. Most of those were relaxed by a learned potential and then loosely by DFT, which in a few left the potential's cell as it was.", "Without spin–orbit coupling, which lowers free atoms of Tl, Pb, Bi and Po, the cohesive energy is too high.", "A label such as Tl1 counts that element's sites, in the structure's order.", "Our list of phases has no other structure of this formula, so none was compared.", "Without spin–orbit coupling, the gap in r²SCAN+rVV10 of a halide of Tl or Pb is typically about 10% too narrow."], "values": {"formation_energy_eV_per_atom": -0.701, "energy_above_hull_meV_per_atom": 45, "cohesive_energy_eV_per_atom": 2.8, "band_gap_eV": 1.1, "gap_is_direct": true, "least_direct_gap_eV": 1.1, "density_g_per_cm3": 5.77, "volume_Å3_per_atom": 34.84, "magnetic_order": "none", "formation_energy_with_spin_orbit_eV_per_atom": -0.646, "band_gap_with_spin_orbit_eV": 1.04, "least_direct_gap_with_spin_orbit_eV": 1.04, "dimensions_of_bonding": 3, "is_polar": true, "nearest_neighbours_Å": {"Ge–Br": 2.68, "Ge–I": 3.1, "Tl–Br": 3.23, "Tl–I": 3.3}, "neighbours": {"Tl1": "1 I at 3.30 Å and 4 Br at 3.46 Å [4 more Br at 3.84 Å]", "Tl2": "5 Br (1 at 3.23 and 4 at 3.64 Å)", "Ge": "5 Br at 2.68 Å and 1 I at 3.10 Å [GeBr₅I octahedron]", "I": "1 Ge at 3.10 Å and 1 Tl at 3.30 Å (Ge–I–Tl 180°)", "Br1": "1 Ge at 2.68 Å and 1 Tl at 3.23 Å (Ge–Br–Tl 180°)", "Br2": "2 Ge at 2.68 Å (175° apart) and 4 Tl (2 at 3.46 and 2 at 3.64 Å)"}, "lowest_mixture_of_other_formulas": [{"formula": "TlGeBr3", "space_group": "P2_12_12_1", "share_of_atoms": 0.595, "formation_energy_eV_per_atom": -0.75, "structure_is_by_analogy": true}, {"formula": "Tl4GeI6", "space_group": "P4/mnc", "share_of_atoms": 0.262, "formation_energy_eV_per_atom": -0.622, "structure_is_from": "the Materials Project"}, {"formula": "TlBr", "space_group": "Pm-3m", "share_of_atoms": 0.143, "formation_energy_eV_per_atom": -0.954, "structure_is_from": "the Materials Project"}], "energy_above_that_mixture_meV_per_atom": 45}, "structure": {"cell": {"a": 5.364, "c": 16.951}, "sites": [["Tl", "2a", 0, 0, 0], ["Tl", "2a", 0, 0, 0.2738], ["Ge", "2a", 0, 0, 0.6224], ["I", "2a", 0, 0, 0.8052], ["Br", "2a", 0, 0, 0.4645], ["Br", "4b", 0, 0.5, 0.129]], "relaxed_in": "r²SCAN+rVV10", "before_relaxation": {"source": "a calculated one from the Open Quantum Materials Database", "space_group": "I4mm", "cell": {"a": 5.49, "c": 17.351}, "sites": [["Tl", "2a", 0, 0, 0], ["Tl", "2a", 0, 0, 0.2774], ["Ge", "2a", 0, 0, 0.6262], ["I", "2a", 0, 0, 0.8065], ["Br", "2a", 0, 0, 0.4702], ["Br", "4b", 0, 0.5, 0.1328]]}}, "notes_on_the_results": {"notes": ["Through its 1 I and 4 Br, Tl1 shares a face with 1 Tl, edges with 4 Ge, and corners with 8 Tl (Tl–Br–Tl 102 to 177°) and 1 Ge. Through its 5 Br, Tl2 shares a face with 1 Tl, edges with 4 Ge, and corners with 8 Tl (Tl–Br–Tl 95 to 177°) and 1 Ge. Through its 1 I and 5 Br, Ge shares edges with 8 Tl, and corners with 2 Tl and 4 Ge (Ge–Br–Ge 175°).", "The formation energy is relative to hcp Tl, diamond Ge, solid I₂ and solid Br₂.", "No moments survive from a start with parallel spins.", "The band gap is direct, at the zone-boundary point k = (0.5, 0.5, 0). Here k is in the reciprocal axes of the conventional cell."], "on_the_method": {"known_error": "On compounds with a large volume per atom in our tests, it missed measured formation enthalpies by 0.06 eV per atom and volumes by 1.7% on average. Its competing phases and elements may have used any of our builds. Put on one zero, their energies agreed within 0.13 meV per atom in nine of ten, but about one magnetic run in fifty ended in another state."}}, "run_times": {"relaxation_and_ground_state": ["The learned potential PET-MAD, first guess at the structure, which DFT may not use (7 atoms): 10 s on 4 vCPUs (AMD EPYC).", "Our DFT code, r²SCAN+rVV10 single point, 2 runs (7 atoms): 10 s (32 k-points) and 14 s (36 k-points, spin-polarised) on 4 vCPUs (Intel Xeon).", "Our DFT code, r²SCAN+rVV10 relaxation (7 atoms, 36 k-points, 6 steps): 28 s on 4 vCPUs (Intel Xeon).", "Our DFT code, r²SCAN+rVV10 relaxation (7 atoms, 147 k-points, 6 steps): 31 s on 16 vCPUs (Intel Xeon).", "Our DFT code, r²SCAN+rVV10 single point with band energies, 4 runs (7 atoms, 36 k-points): from 9 s (bands at 17 k-points) to 13 s (bands at 5 k-points) on 4 vCPUs (Intel Xeon), summing to 46 s.", "Our DFT code, r²SCAN+rVV10+SOC single point with band energies (7 atoms, 32 k-points, bands at 8 k-points): 30 s on 4 vCPUs (Intel Xeon).", "Together these used 17 vCPU-minutes."]}}